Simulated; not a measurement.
{"formula": "V2O3(SeO4)2", "space_group": "C2/c", "property": "point defect", "of": {"defect": "S on O's site", "site": ["O", "8f", 0.0956, 0.1095, 0.6181]}, "method": {"name": "r²SCAN supercell at one k-point, searched from several starting structures in PBEsol, relaxed in VASP, given its energies by single points in our DFT code, corrected for its size, and set against HSE06's band edges", "program": "VASP 6.6.1 for the supercells' structures, with our DFT code for their energies, our DFT code for the band edges and the permittivity, and pydefect 0.10.1 for the correction", "known_error": "This sort of defect wasn't checked systematically, but donors' levels deeper than 0.1 eV were 0.4 eV from measured ones on average, and anion vacancies' 0.6 eV; formation energies were 0.5 eV off for Schottky and Frenkel pairs, nearly all in halides, and a like calculation of neutral oxygen vacancies was 0.8 eV off. All those tests but the oxygen vacancies' had VASP's energies for the supercells, and not our DFT code's. The cells weren't relaxed again in our DFT code, which would usually change the energies only slightly. A capture's relaxation and emission peak are more sensitive to that."}, "notes": ["The remaining notes are on the crystal's structure and ground state.", "In our tests on thirteen oxides of pentavalent V, the gap in r²SCAN was from 13% narrower than the measured one to 30% wider, and more often wider."], "caution": "Some of these results are doubtful; see the notes after them.", "structure": {"cell": {"a": 15.398, "b": 5.567, "c": 9.815, "beta": 111.54}, "sites": [["V", "8f", 0.1214, 0.0863, 0.2933], ["Se", "8f", 0.1467, 0.3647, 0.5995], ["O", "4e", 0, 0.1123, 0.25], ["O", "8f", 0.0909, 0.4059, 0.1254], ["O", "8f", 0.0956, 0.1095, 0.6181], ["O", "8f", 0.1474, 0.3634, 0.4306], ["O", "8f", 0.1514, 0.1157, 0.9113], ["O", "8f", 0.2445, 0.151, 0.2805]], "relaxed_in": "r²SCAN", "starting_structure": "a calculated one from the Materials Project"}, "values": {"host_band_gap_eV": 3.74, "stable_charges": [4, 2, 0], "further_charges_may_be_stable": true, "transition_levels": [{"charges": "+4/+2", "above_valence_band_eV": null, "below_conduction_band_eV": null}, {"charges": "+2/0", "above_valence_band_eV": 1.99, "below_conduction_band_eV": 1.74}], "formation_energy_with_fermi_level_at_valence_band_top_eV": {"+4": null, "+3": 0.35, "+2": null, "+1": 3.71, "0": 5.49}, "formation_energy_with_fermi_level_in_mid_gap_eV": 5.24, "growth_for_these_energies": {"chemical_potentials_from_elements_at_0_K_eV": {"S": -5.17, "O": 0.0}, "in_equilibrium_with": ["the phases into which the crystal would decompose, in its place", "solid V₂O₃(SeO₃)₂ from the Materials Project", "solid V₂O₃(SO₄)₂ from the Materials Project", "solid (VO)₂(SeO₃)₃ from the Materials Project"]}, "capture_of_a_carrier": {"charge_before": 1, "captures": "electron", "zero_phonon_line_eV": 1.96, "relaxation_energy_eV": 0.7, "mean_phonon_energy_meV": 62, "huang_rhys_factor": 11.3, "classical_barrier_to_nonradiative_capture_eV": 0.57, "emission_peak_if_radiative_eV": 1.26, "emission_width_at_300_K_eV": 0.54}}, "ground_state": {"method": "r²SCAN", "program": "our DFT code", "energy_above_hull_meV_per_atom": 28, "magnetic_order": "none"}, "notes_on_the_results": {"notes": ["Charges from +4 to −2 were calculated, in a supercell of 90 atoms whose images lie 9.8 Å apart. There, at one mean-value k-point, away from Γ, VASP relaxed 27 defect structures with PBEsol, and then, with r²SCAN, the best at each charge that the defect held. A relaxation stops, often at its first step in the second functional, once it is predicted to gain under 4 meV more in the first or 8 meV in the second, and that gain is counted. One that runs out of steps may have up to 50 meV left. The size correction (after Kumagai and Oba) uses a static permittivity of 7.6 to 17.9 by axis. Of three sites it is on the one that is lowest at a charge of 0, by 0.34 and 0.47 eV in PBEsol. Its other charges were started only there, and on another site its levels may differ. Of the six sites that O has, only three were calculated.", "Aligned by the mean electrostatic potential, HSE06's valence-band top lies 0.77 eV below r²SCAN's, and its conduction-band bottom 0.55 eV above r²SCAN's, whose gap is 2.41 eV with the supercell's settings. Unless it is said below, a deep level stays put while those edges move, so its depth changes by that edge's shift.", "The formation energies and levels are from single points in our DFT code with r²SCAN, at the same k-point, on the structures that VASP relaxed: the perfect cell's and the defect's at charges of +4, +3, +2, +1, 0, −1 and −2, and also as the trapped hole distorts it. The elements' energies are our DFT code's too, as the chemical potentials are. The structures, the spins, the orbitals that decide which states count and the relaxation that follows a capture are VASP's. So are r²SCAN's own gap and band edges above, and the energy by which the perfect crystal traps a carrier, which therefore compares only roughly with the energies here.", "The level (+2/0) takes more than one electron at once (negative U), and there the charge +1 lies 0.22 eV higher.", "At a charge of 0, it has 3 O at 1.52 to 1.55 Å, where O had 1 Se at 1.67 Å and 1 V at 1.95 Å (of which 1 V is now 3.13 Å away and 1 Se is now 2.82 Å away), and lies 1.6 Å off the site, and one O atom has moved 1.3 Å towards the defect's site. At a charge of −1, with one unpaired electron and 60% of the atoms' spin on one V, it has 3 O at 1.52 to 1.54 Å, where O had 1 Se at 1.67 Å and 1 V at 1.95 Å (of which 1 V is now 3.12 Å away and 1 Se is now 2.81 Å away), and lies 1.6 Å off the site, and one O atom has moved 1.3 Å towards the defect's site. At a charge of +2, it has 3 O at 1.48 to 1.77 Å, where O had 1 Se at 1.67 Å and 1 V at 1.95 Å (of which 1 V is now 3.20 Å away and 1 Se is now 2.85 Å away), and lies 1.6 Å off the site, and one O atom has moved 1.2 Å towards the defect's site. At a charge of +4, it has 2 O at 1.44 to 1.56 Å, where O had 1 Se at 1.67 Å and 1 V at 1.95 Å (of which 1 V is now 3.21 Å away and 1 Se is now 3.22 Å away), and lies 1.8 Å off the site.", "By these energies the crystal can't form from O₂ at 1000 K and 1 bar (−1.10 eV for O), so, of the growths that its competing phases allow, the one that needs the least of that gas is taken, whether or not it is the best. These energies put the crystal 24 meV per atom above its competing phases of other formulas, which is within the functional's error, so it is taken as level with them, which narrows the chemical potentials' range or fixes them.", "At a charge of +1 the defect can capture an electron from the conduction-band bottom, which frees 1.96 eV. The atoms then move, by 2.7 amu^½ Å in mass-weighted distance, and give 0.70 eV to phonons, so the emission peaks at 1.26 eV. Of that relaxation, 0.21 eV is the correction for the cell's size, mostly for the ions' polarisation beyond it. The motion and its forces are only those within the cell. By the forces that set off that motion, the phonons' mean energy is 62 meV, and so the Huang–Rhys factor is 11. That makes the band 0.49 eV wide at half its height in the cold, and 0.54 eV at 300 K. The two states' parabolas cross 0.57 eV up, which is the classical barrier to capture without light. Any error in HSE06's gap passes into these energies. This capture is at the level (+1/0), 1.77 eV above the valence-band top and 1.96 eV below the conduction-band bottom. That isn't among the levels above, since the state at a charge of +1 misses being stable by 0.22 eV where it comes nearest. In that state, with one unpaired electron and 73% of the atoms' spin on four O and one Se, it has 3 O at 1.50 to 1.55 Å, where O had 1 Se at 1.67 Å and 1 V at 1.95 Å (of which 1 V is now 3.14 Å away and 1 Se is now 2.81 Å away), and lies 1.6 Å off the site, and one O atom has moved 1.3 Å towards the defect's site. Stiff modes rule the phonons' mean energy, so the Huang–Rhys factor is a lower bound. The electron is taken from its band's edge, though by this method it first traps itself in this crystal, by 0.50 eV, which would lower the zero-phonon line by as much. In our tests in GaN, this method's emission peaks were 0.15 to 0.9 eV too low.", "At a charge of −1, but for the move of the conduction-band bottom to HSE06's, electrons are bound hardly more deeply than in the perfect crystal, if at all, and may lie on the host. So that charge isn't counted. Whether a charge more negative than 0 is stable isn't known, since that turns on an energy that this method can't give.", "These numbers aren't settled, and are only for information. With the Fermi level at the valence-band top, the formation energy came out at 8.44 eV at a charge of −1 and 14.70 eV at −2. Counted from the valence-band top, the runs put the level (0/−1) at 2.95 eV.", "With the Fermi level near enough to the valence-band top its energy may be below zero, and if so it would form until it had pushed the Fermi level back.", "The size correction reaches 2.3 eV, so the energy at a charge of +4 is less sure. No charge more positive than +4 was calculated, though it may reach one, so a level may be missing, and the formation energy too high. An electron that might trap itself beside it wasn't sought. Only the nearest neighbours are listed, so longer bonds may be left out. In such a compound of V, HSE06's gap may be too wide as well as too narrow, and the levels' depths err with it. The edges' error also passes into the formation energies of charged states, and of those with a shallow or localised carrier.", "At one or more charges, the potentials at the distant atoms, on which the correction for the supercell's size is aligned, disagree among themselves. So that correction is unusually uncertain there, and the values that it's likeliest to spoil aren't given.", "With two or more holes, this defect may have a lower structure than the search found, since the atoms around it can then bond or move in more ways than were tried. So the values that this is likeliest to change aren't given, and the others are for the structures that were found."]}, "run_times": {"this_property": ["Our DFT code, r²SCAN single point, 10 runs: from 16 s (30 atoms, 30 k-points) to 2.5 min (90 atoms, 1 k-point, spin-polarised, charged cell) on 4 vCPUs (Intel Xeon), summing to 15 min.", "Our DFT code, HSE06 single point with band energies (30 atoms, 30 k-points, bands at 2 k-points): 4.3 min on 16 vCPUs (AMD EPYC).", "Our DFT code, r²SCAN single point with band energies (30 atoms, 60 k-points, bands at 4 k-points): 10 s on 16 vCPUs (AMD EPYC).", "Our DFT code, r²SCAN DFPT Γ-point phonons, permittivity and Born charges with their ground state (30 atoms, 36 k-points, further k-points of its own for the field's response): 6 s on one H100 GPU.", "pydefect, finite-size charge corrections, 33 runs: 2 to 9 s each on 4 vCPUs, summing to 98 s.", "Our DFT code, r²SCAN single point with band energies (30 atoms, 60 k-points, bands at 13 k-points): 69 s on 4 vCPUs (Intel Xeon).", "Its runs, timed or not, include those on the perfect crystal, and any on an element, but not those behind its hull of competing phases."]}}